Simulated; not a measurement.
{"material": "Pm-3m FeRh(100) on Fd-3m Si(100)", "family": "metals on semiconductors and insulators", "design": {"substrate": "Si", "film": "FeRh", "fit": 1}, "method": "One abrupt interface between two stoichiometric slabs in vacuum, at 0 K, with the film strained to the substrate. Indices are on the axes of each space group's standard setting. Each crystal was relaxed beforehand in r²SCAN+rVV10 in VASP. The learned potential PET-MAD ranked its faces and endings, and with D3 chose the arrangement, and but for magnetic metals and some other magnets set the film's thinning and inner displacements and each slab's far face, which DFT holds as they are. r²SCAN+rVV10 in our DFT code (PAW, 480 eV, dipole correction) relaxed up to 6 Å on each side of the interface, and the same atoms of each slab alone, for up to three pairs of endings. The values are those of the pair with the highest work of separation less the cost of its two cuts, which is the potential's less what the bare slabs gain in DFT. Band edges are those of the unstrained bulk crystals in HSE06, plus any spin–orbit shift from r²SCAN in VASP, lined up by the atoms' potentials in each slab's middle, and followed to the interface along any field there.", "check_against_measurements": {"summary": "The barriers were compared with published measurements on 249 pairs, whatever face was measured and with a pair's two barriers related by its measured gap, and were 0.45 eV off for electrons and 0.53 for holes (root mean square), with the largest misses on wide gaps. Their differences between two substrates under one metal beat predicting none, though for electrons only narrowly without the gaps of over 5 eV, but those between two metals on one substrate didn't: they were 0.44 eV off against 0.38, though 70% of those measured at 0.2 eV or more had the right sign. The works were compared with those of 62 pairs, mostly from liquid drops on ceramics or glass and then raised by 28% (the median by which the solid metals' calculated surface energies exceed their liquids' measured surface tensions), and were 0.76 J/m² too high on average, most of all on nitrides, SiC and diamond, and their differences were worse than predicting none (1.04 against 0.54 J/m²). The dipole is unchecked. Where two metals' barriers were calculated to differ by 0.65 eV or more, the measured difference was typically a third of that, so a ranking of metals is the calculation's, and may not hold in real contacts. The 25 electron barriers that were calculated at 0.6 eV or less, with 1.5 eV or more for holes, were 0.5 eV too low on average. About a fifth of the library was added after this comparison: most of its magnets, ordered alloys and semimetals, every crystal of over 24 atoms, and those with Pr, Nd or a noble gas. Eleven electron barriers with those metals, seven of them Cr's, were then 0.77 eV off, or 0.43 without Cr on BN, which was 2.2 eV too low. Three more were stopped unfinished.", "properties": {"electron barrier": {"bar": "missed, with an error in a change of substrate of 0.63 eV, against a bar of 0.40 and 1.31 for predicting no change", "least_change_taken_as_resolved": "0.65 eV"}, "hole barrier": {"bar": "missed, with an error in a change of substrate of 0.80 eV, against a bar of 0.40 and 1.71 for predicting no change", "least_change_taken_as_resolved": "0.8 eV"}}, "failed": {"a barrier's change between two metals on one substrate": "an error of 0.44 eV, against a bar of 0.40 and 0.38 for predicting no change", "work of separation": "an error in a change of 1.04 J/m², against a bar of 0.45 and 0.54 for predicting no change"}}, "known_limit": "Against measurements of liquid metals on crystals with a gap, this method's works of separation did worse than predicting no change. They are those of ideal, clean faces, and can be many times the measured ones, above all on diamond, SiC and nitrides. Our DFT code often warns that a k-mesh, which is shifted off Γ, lacks the crystal's symmetry. For 107 bulk crystals with that warning, the HSE06 gaps were within 0.1 eV of VASP's. Its effect on the slabs is untested.", "warnings": ["r²SCAN often makes a magnetic metal's moments too large, as it may FeRh's.", "Nothing tests how far the two crystals would react in time, or whether this interface could be grown. Other faces, endings or oxygen contents can give very different values."], "caution": "Some of these results are doubtful; see the notes after them.", "substrate": {"formula": "Si", "space_group": "Fd-3m", "lattice_lengths_A": [5.431, 5.431, 5.431], "face": "(100)", "cells_in_the_ending": 1, "outer_planes_before_relaxing": "Si, Si at 1.4 Å, Si at 2.7 Å", "hse06_gap_eV": 1.12, "r2scan_rvv10_gap_without_spin_orbit_coupling_eV": 0.72, "spin_orbit_coupling_included": false, "bare_ionisation_energy_eV": 5.25, "bare_electron_affinity_eV": 4.14}, "film": {"formula": "FeRh", "space_group": "Pm-3m", "lattice_lengths_A": [2.984, 2.984, 2.984], "face": "(100)", "cells_in_the_ending": 1, "outer_planes_before_relaxing": "Rh, Fe at 1.5 Å, Rh at 3.0 Å", "on_the_relaxed_bare_face": "each element's outermost atom lies at a depth of 0.0 Å for Rh and 1.3 Å for Fe", "note": "The lattice lengths are the unstrained crystal's, and the bare levels the strained film's.", "bare_work_function_eV": 4.38}, "fit": "8 cells of FeRh(100) on 5 of Si(100), with [01-1] along [01-3], in 73.7 Å² and 159 atoms; the film is strained by +1.7% and +1.7% in the plane and −1.9% along its normal", "values": {"electron_barrier_eV": 0.74, "hole_barrier_eV": 0.37, "work_of_separation_J_per_m2": 3.79, "shortest_distance_across_A": 2.3, "interface_dipole_eV": -0.5}, "standard_errors": {}, "definitions": {"electron_barrier_eV": "The substrate's conduction edge less the Fermi level.", "hole_barrier_eV": "The Fermi level less the substrate's valence edge.", "work_of_separation_J_per_m2": "The energy to part the interface into two relaxed slabs, with the film still strained.", "shortest_distance_across_A": "The shortest distance between an atom of the substrate and one of the film.", "interface_dipole_eV": "How far joining raises the film's levels against the substrate's, from where a common vacuum level puts them."}, "search": ["the learned potential PET-MAD, with D3's dispersion, relaxed 32 placings of 2 pairs of endings, and has a work of separation of 3.79 J/m² for this one", "Si ends, before relaxing and in one cell of its face, in Si, Si at 1.4 Å, Si at 2.7 Å", "FeRh ends, before relaxing and in one cell of its face, in Rh, Fe at 1.5 Å, Rh at 3.0 Å", "the far face of Si, away from the interface, is capped with hydrogen, which the count of atoms includes", "the potential has no spin, and was given V in place of Fe", "in the search, magnetic FeRh kept its bulk's structure throughout"], "other_endings": ["in the same DFT with FeRh ending in Fe, Rh at 1.5 Å, Fe at 3.0 Å, which ranks 0.69 J/m² behind: electron barrier 0.50 eV, hole barrier 0.61 eV, dipole −0.68 eV and work of separation 3.29 J/m², with a bare work function of 3.96 eV for FeRh and Fe–Si nearest across (its joined cell's furthest atom, of Si, moved 1.73 Å; less sure, for a rearranged joined cell and an unsettled relaxation)"], "bonding": "shortest distance across 2.30 Å (Rh–Si, the film's atom first); contacts within 1.17 times their covalent radii and 0.7 Å of both atoms' shortest: Rh–Si 27.1 per nm² at 2.30–2.84 Å, Fe–Si 4.1 per nm² at 2.62–2.77 Å", "magnetism": ["bulk FeRh is ferromagnetic, with 3.4 µB on Fe and 1.1 µB on Rh and 4.4 µB for each formula unit, which came lowest from 4 collinear starts in VASP's r²SCAN before it was relaxed, by 55 meV for each magnetic atom; longer and non-collinear orders weren't tried, and the real crystal's may differ", "in our DFT code's spheres, which differ from VASP's, its magnetic atoms nearest the interface have 3.4 to 3.5 µB on Fe, against 3.4 µB on Fe at the bare face; inside the slab they have 3.4 to 3.5 µB on Fe", "with spins started as in the bulk, the joined cell has 137.4 µB, and its parts 144.4"], "moments_of_the_structures_atoms_bohr_magnetons": [-0.0, -0.0, -0.0, -0.0, -0.0, -0.0, -0.0, -0.0, -0.0, 0.0, 0.0, 0.0, -0.0, -0.01, -0.01, -0.0, -0.01, -0.0, -0.0, -0.0, -0.0, -0.0, -0.0, -0.0, -0.0, -0.0, -0.0, -0.0, -0.0, 0.0, -0.0, 0.0, 0.0, -0.01, 0.02, -0.0, -0.0, -0.0, -0.0, -0.0, -0.0, -0.0, -0.0, -0.0, -0.0, -0.0, -0.0, -0.0, -0.0, -0.0, -0.0, 0.0, 0.01, 0.02, -0.01, -0.0, -0.0, -0.0, -0.0, -0.0, -0.0, -0.0, -0.0, -0.0, -0.0, -0.0, -0.0, -0.0, 0.0, 0.0, 0.0, -0.0, -0.0, -0.03, -0.0, 0.0, -0.0, -0.0, -0.0, -0.0, -0.0, -0.0, -0.0, 0.0, -0.0, -0.0, -0.0, -0.0, 0.0, 0.0, 0.01, -0.02, -0.03, -0.0, 0.0, 3.41, 1.04, 3.43, 1.1, 3.44, 1.1, 3.45, 0.47, 3.4, 1.04, 3.44, 1.1, 3.46, 1.08, 3.48, 0.58, 3.41, 1.04, 3.43, 1.09, 3.44, 1.07, 3.38, 0.56, 3.4, 1.04, 3.44, 1.1, 3.44, 1.1, 3.43, 0.47, 3.4, 1.04, 3.44, 1.09, 3.44, 1.07, 3.42, 0.56, 3.41, 1.04, 3.44, 1.1, 3.45, 1.08, 3.46, 0.58, 3.4, 1.04, 3.44, 1.09, 3.45, 1.11, 3.42, 0.76, 3.41, 1.04, 3.43, 1.09, 3.44, 1.1, 3.38, 0.76], "structure": {"cell_A": [[3.84, 7.681, 0.0], [-7.681, 3.84, 0.0], [0.0, 0.0, 48.0]], "symbols": "Si Si Si Si Si Si Si Si Si Si Si Si Si Si Si Si Si H H Si Si Si Si Si Si Si Si Si Si Si Si Si Si Si Si Si H H Si Si Si Si Si Si Si Si Si Si Si Si Si Si Si Si Si H H Si Si Si Si Si Si Si Si Si Si Si Si Si Si Si Si Si H H Si Si Si Si Si Si Si Si Si Si Si Si Si Si Si Si Si H H Fe Rh Fe Rh Fe Rh Fe Rh Fe Rh Fe Rh Fe Rh Fe Rh Fe Rh Fe Rh Fe Rh Fe Rh Fe Rh Fe Rh Fe Rh Fe Rh Fe Rh Fe Rh Fe Rh Fe Rh Fe Rh Fe Rh Fe Rh Fe Rh Fe Rh Fe Rh Fe Rh Fe Rh Fe Rh Fe Rh Fe Rh Fe Rh", "substrate_atoms": 95, "positions_from_the_learned_potential_A": [[-1.92, 6.06, 8.05], [-3.84, 5.74, 9.34], [-3.84, 3.82, 10.7], [-1.92, 3.84, 12.06], [-1.92, 5.76, 13.41], [-3.84, 5.76, 14.77], [-3.84, 3.84, 16.13], [-1.92, 3.84, 17.48], [-1.92, 5.76, 18.84], [-3.84, 5.76, 20.2], [-3.84, 3.84, 21.56], [-1.92, 3.84, 22.91], [-1.92, 5.76, 24.27], [-3.84, 5.76, 25.62], [-3.76, 3.93, 27.08], [-1.98, 3.94, 28.69], [-0.96, 6.52, 29.89], [-1.93, 7.53, 7.83], [-1.92, 5.5, 6.68], [-1.92, 9.9, 8.05], [-3.84, 9.58, 9.34], [-3.84, 7.66, 10.7], [-1.92, 7.68, 12.06], [-1.92, 9.6, 13.41], [-3.84, 9.6, 14.77], [-3.84, 7.68, 16.13], [-1.92, 7.68, 17.48], [-1.92, 9.6, 18.84], [-3.84, 9.6, 20.2], [-3.84, 7.68, 21.56], [-1.92, 7.68, 22.91], [-1.92, 9.6, 24.27], [-3.85, 9.49, 25.61], [-3.93, 7.58, 27.08], [-1.9, 7.77, 28.22], [-1.93, 9.59, 29.72], [-5.77, 3.69, 7.83], [-1.92, 9.34, 6.68], [-5.76, 6.06, 8.05], [-0.0, 1.9, 9.34], [-3.84, 11.5, 10.7], [-5.76, 3.84, 12.06], [-5.76, 5.76, 13.41], [0.0, 1.92, 14.77], [0.0, 0.0, 16.13], [-5.76, 3.84, 17.48], [-5.76, 5.76, 18.84], [0.0, 1.92, 20.2], [-7.68, 3.84, 21.56], [-5.76, 3.84, 22.91], [-5.76, 5.76, 24.27], [0.01, 2.01, 25.65], [-7.62, 3.82, 26.77], [-5.78, 3.74, 28.22], [-6.74, 4.98, 29.89], [-5.77, 7.53, 7.83], [-5.76, 5.5, 6.68], [1.92, 6.06, 8.05], [-0.0, 5.74, 9.34], [0.0, 3.82, 10.7], [1.92, 3.84, 12.06], [1.92, 5.76, 13.41], [0.0, 5.76, 14.77], [-0.0, 3.84, 16.13], [1.92, 3.84, 17.48], [1.92, 5.76, 18.84], [0.0, 5.76, 20.2], [0.0, 3.84, 21.56], [-5.76, 7.68, 22.91], [1.92, 5.76, 24.27], [-0.01, 5.66, 25.65], [-0.0, 3.83, 27.25], [-5.71, 7.56, 28.69], [2.41, 5.93, 29.31], [1.91, 7.53, 7.83], [1.92, 5.5, 6.68], [-1.92, 2.22, 8.05], [-0.0, 9.58, 9.34], [0.0, 7.66, 10.7], [1.92, 7.68, 12.06], [-1.92, 1.92, 13.41], [-3.84, 1.92, 14.77], [-0.0, 7.68, 16.13], [1.92, 7.68, 17.48], [-1.92, 1.92, 18.84], [-3.84, 1.92, 20.2], [0.0, 7.68, 21.56], [1.92, 7.68, 22.91], [-1.92, 1.92, 24.27], [-3.83, 2.03, 25.61], [-0.06, 7.69, 26.77], [1.92, 7.67, 27.92], [-2.43, 1.73, 29.31], [-1.93, 3.69, 7.83], [-1.92, 1.66, 6.68], [-1.93, 9.59, 41.32], [-0.01, 8.63, 39.86], [-1.93, 9.59, 38.39], [-0.01, 8.63, 36.93], [-1.93, 9.59, 35.47], [-0.01, 8.63, 34.0], [-1.93, 9.59, 32.54], [-0.01, 8.63, 31.08], [-3.85, 5.75, 41.32], [-1.93, 4.79, 39.86], [-3.85, 5.75, 38.39], [-1.93, 4.79, 36.93], [-3.85, 5.75, 35.47], [-1.93, 4.79, 34.0], [-3.85, 5.75, 32.54], [-1.93, 4.79, 31.08], [-0.97, 6.71, 41.32], [0.95, 5.75, 39.86], [-0.97, 6.71, 38.39], [0.95, 5.75, 36.93], [-0.97, 6.71, 35.47], [0.95, 5.75, 34.0], [-0.97, 6.71, 32.54], [0.95, 5.75, 31.08], [1.91, 7.67, 41.32], [-3.85, 10.55, 39.86], [1.91, 7.67, 38.39], [-3.85, 10.55, 36.93], [1.91, 7.67, 35.47], [-3.85, 10.55, 34.0], [1.91, 7.67, 32.54], [-3.85, 10.55, 31.08], [-2.89, 2.87, 41.32], [-0.97, 1.91, 39.86], [-2.89, 2.87, 38.39], [-0.97, 1.91, 36.93], [-2.89, 2.87, 35.47], [-0.97, 1.91, 34.0], [-2.89, 2.87, 32.54], [-0.97, 1.91, 31.08], [-0.01, 3.83, 41.32], [-5.77, 6.71, 39.86], [-0.01, 3.83, 38.39], [-5.77, 6.71, 36.93], [-0.01, 3.83, 35.47], [-5.77, 6.71, 34.0], [-0.01, 3.83, 32.54], [-5.77, 6.71, 31.08], [-4.81, 8.63, 41.32], [-2.89, 7.67, 39.86], [-4.81, 8.63, 38.39], [-2.89, 7.67, 36.93], [-4.81, 8.63, 35.47], [-2.89, 7.67, 34.0], [-4.81, 8.63, 32.54], [-2.89, 7.67, 31.08], [-6.73, 4.79, 41.32], [-4.81, 3.83, 39.86], [-6.73, 4.79, 38.39], [-4.81, 3.83, 36.93], [-6.73, 4.79, 35.47], [-4.81, 3.83, 34.0], [-6.73, 4.79, 32.54], [-4.81, 3.83, 31.08]], "relaxed_positions_A": [[-1.92, 6.06, 8.05], [-3.84, 5.74, 9.34], [-3.84, 3.82, 10.7], [-1.92, 3.84, 12.06], [-1.92, 5.76, 13.41], [-3.84, 5.76, 14.77], [-3.84, 3.84, 16.13], [-1.92, 3.84, 17.48], [-1.92, 5.76, 18.84], [-3.84, 5.76, 20.2], [-3.84, 3.84, 21.56], [-1.92, 3.84, 22.91], [-1.92, 5.76, 24.27], [-3.84, 5.76, 25.6], [-3.75, 3.94, 27.05], [-1.97, 3.94, 28.62], [-0.93, 6.46, 29.93], [-1.93, 7.53, 7.83], [-1.92, 5.5, 6.68], [-1.92, 9.9, 8.05], [-3.84, 9.58, 9.34], [-3.84, 7.66, 10.7], [-1.92, 7.68, 12.06], [-1.92, 9.6, 13.41], [-3.84, 9.6, 14.77], [-3.84, 7.68, 16.13], [-1.92, 7.68, 17.48], [-1.92, 9.6, 18.84], [-3.84, 9.6, 20.2], [-3.84, 7.68, 21.56], [-1.92, 7.68, 22.91], [-1.92, 9.6, 24.27], [-3.85, 9.51, 25.63], [-3.93, 7.58, 27.05], [-1.94, 7.74, 28.27], [-1.92, 9.6, 29.73], [-5.77, 3.69, 7.83], [-1.92, 9.34, 6.68], [-5.76, 6.06, 8.05], [-0.0, 1.9, 9.34], [-3.84, 11.5, 10.7], [-5.76, 3.84, 12.06], [-5.76, 5.76, 13.41], [0.0, 1.92, 14.77], [0.0, 0.0, 16.13], [-5.76, 3.84, 17.48], [-5.76, 5.76, 18.84], [0.0, 1.92, 20.2], [-7.68, 3.84, 21.56], [-5.76, 3.84, 22.91], [-5.76, 5.76, 24.27], [0.02, 2.01, 25.65], [-7.62, 3.83, 26.82], [-5.74, 3.78, 28.27], [-6.75, 5.06, 29.93], [-5.77, 7.53, 7.83], [-5.76, 5.5, 6.68], [1.92, 6.06, 8.05], [-0.0, 5.74, 9.34], [0.0, 3.82, 10.7], [1.92, 3.84, 12.06], [1.92, 5.76, 13.41], [0.0, 5.76, 14.77], [0.0, 3.84, 16.13], [1.92, 3.84, 17.48], [1.92, 5.76, 18.84], [0.0, 5.76, 20.2], [0.0, 3.84, 21.56], [-5.76, 7.68, 22.91], [1.92, 5.76, 24.27], [-0.02, 5.67, 25.65], [-0.0, 3.84, 27.22], [-5.71, 7.58, 28.62], [2.35, 5.89, 29.4], [1.91, 7.53, 7.83], [1.92, 5.5, 6.68], [-1.92, 2.22, 8.05], [-0.0, 9.58, 9.34], [0.0, 7.66, 10.7], [1.92, 7.68, 12.06], [-1.92, 1.92, 13.41], [-3.84, 1.92, 14.77], [0.0, 7.68, 16.13], [1.92, 7.68, 17.48], [-1.92, 1.92, 18.84], [-3.84, 1.92, 20.2], [0.0, 7.68, 21.56], [1.92, 7.68, 22.91], [-1.92, 1.92, 24.27], [-3.83, 2.01, 25.63], [-0.06, 7.69, 26.82], [1.92, 7.68, 28.0], [-2.35, 1.79, 29.4], [-1.93, 3.69, 7.83], [-1.92, 1.66, 6.68], [-1.92, 9.6, 41.31], [-0.0, 8.64, 39.85], [-1.92, 9.6, 38.38], [-0.0, 8.64, 36.92], [-1.92, 9.6, 35.44], [-0.01, 8.62, 33.99], [-1.92, 9.6, 32.5], [-0.04, 8.65, 31.01], [-3.84, 5.76, 41.31], [-1.92, 4.8, 39.85], [-3.84, 5.76, 38.38], [-1.92, 4.8, 36.92], [-3.84, 5.76, 35.44], [-1.94, 4.78, 33.97], [-3.84, 5.76, 32.38], [-1.96, 4.67, 30.98], [-0.96, 6.72, 41.31], [0.96, 5.76, 39.85], [-0.96, 6.72, 38.38], [0.96, 5.76, 36.92], [-0.97, 6.71, 35.44], [0.96, 5.76, 34.02], [-1.04, 6.69, 32.54], [0.92, 5.78, 31.2], [1.92, 7.68, 41.31], [-3.84, 10.56, 39.85], [1.92, 7.68, 38.38], [-3.84, 10.56, 36.92], [1.92, 7.68, 35.46], [-3.83, 10.58, 33.99], [1.92, 7.68, 32.52], [-3.8, 10.55, 31.01], [-2.88, 2.88, 41.31], [-0.96, 1.92, 39.85], [-2.88, 2.88, 38.38], [-0.96, 1.92, 36.92], [-2.89, 2.87, 35.45], [-0.96, 1.92, 34.02], [-2.93, 2.86, 32.5], [-0.92, 1.9, 31.2], [-0.0, 3.84, 41.31], [-5.76, 6.72, 39.85], [-0.0, 3.84, 38.38], [-5.76, 6.72, 36.92], [-0.0, 3.84, 35.44], [-5.74, 6.74, 33.97], [-0.0, 3.84, 32.5], [-5.72, 6.85, 30.98], [-4.8, 8.64, 41.31], [-2.88, 7.68, 39.85], [-4.8, 8.64, 38.38], [-2.88, 7.68, 36.92], [-4.79, 8.65, 35.45], [-2.89, 7.68, 33.97], [-4.75, 8.66, 32.5], [-2.82, 7.7, 30.97], [-6.72, 4.8, 41.31], [-4.8, 3.84, 39.85], [-6.72, 4.8, 38.38], [-4.8, 3.84, 36.92], [-6.71, 4.81, 35.45], [-4.79, 3.84, 33.97], [-6.64, 4.83, 32.54], [-4.86, 3.82, 30.97]], "largest_force_eV_per_A": 0.042}, "notes_on_the_results": {"warnings": ["Real FeRh is ferromagnetic only above about 370 K, and an antiferromagnet below that (Barton et al., Sci. Rep. 7, 44397).", "The joined cell has rearranged, moving an atom of Si in Si by 1.2 Å, and another search could end elsewhere."]}, "run_times": ["structure search with the learned potential PET-MAD and D3 (159 atoms): 439 s on 16 vCPUs (AMD EPYC).", "r²SCAN+rVV10 potentials and edges of a bulk crystal in our DFT code (2 atoms): 5 s on 16 vCPUs (Intel Xeon).", "HSE06 band edges of a bulk crystal in our DFT code (2 atoms): 6 s on 16 vCPUs (Intel Xeon).", "r²SCAN+rVV10 relaxation of a slab in our DFT code, 5 runs (95 to 159 atoms): 73 to 2,783 s each on 16 vCPUs (AMD EPYC, Intel Xeon).", "r²SCAN+rVV10 single point of a slab in our DFT code, 2 runs (159 atoms): 471 to 818 s each on 60 vCPUs (Intel Xeon).", "r²SCAN+rVV10 single point of a slab in our DFT code, 3 runs (64 to 95 atoms): 54 to 254 s each on 16 vCPUs (AMD EPYC, Intel Xeon).", "r²SCAN+rVV10 relaxation of a slab in our DFT code, 2 runs (64 atoms): 304 to 388 s each on 16 vCPUs (Intel Xeon)."]}